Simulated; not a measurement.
{"formula": "ScFeGa2", "space_group": "Pnma", "property": "electric field gradients and quadrupole couplings", "method": {"name": "r²SCAN", "program": "dft", "known_error": "In our tests on 74 crystals, none a known magnet or with a U, 83 quadrupole couplings lay typically 10% from the measured ones, but small ones can be far off, and in four salts with nearly degenerate d orbitals Fe's Mössbauer splittings were mostly 1.6 to 3 times too large."}, "notes": ["The gradients are for atoms at rest. Vzz is the tensor's principal value of largest size. A coupling is the size of eQVzz/h, for the isotope's tabulated quadrupole moment Q (Stone, IAEA, INDC(NDS)-0833, 2021). A site's number counts its element's sites in the structure's order.", "The gradients are those of the magnetic state, whose order, uneven filling of the orbitals or slight distortion can give a site a gradient or an asymmetry that the structure's symmetry forbids. Where it makes a site's atoms differ, the largest is given. An NQR line leaves out the hyperfine field of that order, which would split it.", "The remaining notes are on the crystal's structure and ground state.", "r²SCAN puts the magnetic metals Cr, Fe and Co too low in energy beside many of their compounds, so one that has been made can seem unstable, most of all where that element is among its competing phases.", "r²SCAN can give a metal moments that are too large, or that the real one lacks, and can choose the wrong order."], "caution": "Some of these results are doubtful; see the notes after them.", "structure": {"cell": {"a": 6.726, "b": 3.988, "c": 9.607}, "sites": [["Sc", "4c", 0.2175, 0.25, 0.1763], ["Fe", "4c", 0.4502, 0.25, 0.921], ["Ga", "4c", 0.0788, 0.25, 0.8325], ["Ga", "4c", 0.2838, 0.25, 0.4679]], "relaxed_in": "r²SCAN", "starting_structure": "a calculated one from the Alexandria database"}, "values": {"sites": {"Sc": {"Vzz_1e21_V_per_m2": 1.38, "asymmetry": 0.92, "isotope": "45Sc", "quadrupole_coupling_size_MHz": 7.34, "highest_NQR_line_MHz": 1.43}, "Fe": {"Vzz_1e21_V_per_m2": 1.33, "asymmetry": 0.11}, "Ga1": {"Vzz_1e21_V_per_m2": 4.1, "asymmetry": 0.45, "Vzz_axis": "at 73° to its shortest bond (to Ga)", "isotope": "69Ga", "quadrupole_coupling_size_MHz": 17.0, "highest_NQR_line_MHz": 8.76}, "Ga2": {"Vzz_1e21_V_per_m2": 2.92, "asymmetry": 0.22, "Vzz_axis": "at 55° to its shortest bond (to Fe)", "isotope": "69Ga", "quadrupole_coupling_size_MHz": 12.1, "highest_NQR_line_MHz": 6.09}}}, "ground_state": {"method": "r²SCAN", "program": "dft", "energy_above_hull_meV_per_atom": 49, "magnetic_order": "ferromagnetic"}, "notes_on_the_results": {"notes": ["By Löwdin's projections, Ga1's p orbital along the axis of Vzz holds 0.80 electrons, and the two across it 0.88 each on average; Ga2's p orbital along the axis of Vzz holds 0.84 electrons, and the two across it 0.86 each on average. These counts move charge from anions to cations, so they compare only between sites with like neighbours, and to about 0.03 electron. In our tests an imbalance of under 0.2 electron followed the gradient poorly.", "At Sc and Fe, a coarser mesh of k-points may change the gradient by up to a quarter, or by 0.04 × 10²¹ V/m² where it is small.", "Where the asymmetry is near 1, Vzz's sign and axis say little."]}, "run_times": {"this_property": ["r²SCAN single point with electric field gradients, 2 runs (16 atoms, spin-polarised): 50 s (360 k-points) and 70 s (720 k-points) on 16 vCPUs (AMD EPYC).", "r²SCAN single point (16 atoms, 360 k-points, spin-polarised): 59 s on 16 vCPUs (AMD EPYC).", "Together these used 48 vCPU-minutes."]}}